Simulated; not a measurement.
{"formula": "SrZrTaIr2", "space_group": "I-4m2", "property": "Bader charges", "method": {"name": "r²SCAN, with Bader's analysis of the density", "program": "our DFT code", "known_error": "In our tests on over 100 crystals, our DFT code's and VASP's mean charges of an element differed by 0.01 e in the median, and by about 0.3 e at most, in perchlorates, where our DFT code's match a calculation with all the electrons."}, "notes": ["A Bader charge is not an oxidation state: in a salt it's usually smaller, and in an alloy it also counts how the atoms share the space.", "Our own script averages the atoms' charges, and gives any maximum of the density on a bond between two like atoms of a non-metal or metalloid to those atoms.", "Electrons between the atoms, as in an electride, count as an atom's unless the density has a maximum there.", "The values leave out spin–orbit coupling."], "values": {"mean_charges_e": {"Sr": 1.35, "Zr": 1.53, "Ta": 1.11, "Ir": -1.99}, "mean_basin_volumes_Å3": {"Sr": 18.3, "Zr": 14.7, "Ta": 17.6, "Ir": 29.8}}, "structure": {"cell": {"a": 4.529, "c": 10.759}, "sites": [["Sr", "2a", 0, 0, 0], ["Zr", "2c", 0, 0.5, 0.25], ["Ta", "2d", 0, 0.5, 0.75], ["Ir", "4e", 0, 0, 0.3768]], "relaxed_in": "r²SCAN", "starting_structure": "a calculated one from the Alexandria database"}, "ground_state": {"method": "r²SCAN", "program": "our DFT code", "energy_above_hull_meV_per_atom": 30, "magnetic_order": "none"}, "run_times": {"this_property": ["Our DFT code, r²SCAN single point with Bader charges (5 atoms, 864 k-points): 31 s on 4 vCPUs (Intel Xeon)."]}}